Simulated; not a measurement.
{"formula": "ZrO2", "space_group": "Fm-3m", "property": "the electronic and static permittivities, Born charges and optical vibrations at Γ", "method": {"name": "the dielectric response, starting from the crystal as relaxed in RPBE", "program": "our DFT code", "run_in": "RPBE", "as_run": ["Our DFT code calculated the response to a field and the vibrations at Γ by perturbation theory in RPBE, for the relaxed crystal."], "by_quantity": ["birefringence: RPBE, of the electrons alone, at long wavelengths; in size", "refractive index: RPBE, of the electrons alone, at long wavelengths"], "in_general": "Perturbation theory gives the electronic permittivity and, except in most magnets, the Born charges. Where it can't take the ground state's functional, another stands in. Harmonic vibrations give the ions' part. Against measurements, r²SCAN's electronic permittivity was typically 5% off (HSE06's 2%), at worst 31% high or 66% low, and the top frequency 3%. Across 120 crystals, r²SCAN's static permittivity was typically 4% off below 20, and 21% above. Our DFT code gives the electrons' response and force constants. A repeat uses VASP. Our own scripts take slopes where runs give only forces or Berry phases, impose symmetry and sum rules, find the modes, and apply Gonze and Lee's formulas.", "caveats": ["Pure ZrO₂ is cubic only when very hot. Cubic crystals measured at room temperature usually hold Y or Ca, with O vacancies. This is the pure oxide."]}, "notes": ["Our DFT code calculated the response to a field and the vibrations at Γ by perturbation theory in RPBE, for the relaxed crystal."], "structure": {"cell": {"a": 5.15}, "sites": [["Zr", "4a", 0, 0, 0], ["O", "8c", 0.25, 0.25, 0.25]], "relaxed_in": "RPBE", "starting_structure": "a measured one from the Crystallography Open Database"}, "values": {"electronic_permittivity": 5.83, "static_permittivity": 58.0, "refractive_index": 2.414, "birefringence": 0, "lowest_optical_vibration_at_Γ_in_cm⁻¹": 197, "highest_vibration_at_Γ_without_the_longitudinal_shift_in_cm⁻¹": 537, "highest_vibration_at_Γ_with_the_longitudinal_shift_in_cm⁻¹": 621}, "notes_on_the_results": {"notes": ["Electronic permittivity ε∞, with the ions held: 5.83. Well below the gap and above the vibrations, the mean gives a refractive index of 2.414.", "Born charges in e, as means over directions: Zr +5.76, O −2.88.", "Static permittivity, with the ions free and the cell held: 58.0. The ions' part comes from the vibration at 197 cm⁻¹, whose kinetic energy is 74% O and 26% Zr.", "Optical vibrations at Γ, without the longitudinal shift, in cm⁻¹: 197* (×3), 537 (×3). Those marked * are infrared-active. The lowest one's kinetic energy is 74% O and 26% Zr, and the highest one's 100% O. With the field that a long polar wave brings, the highest frequency in any direction is 621 cm⁻¹, and that vibration's kinetic energy is 74% O and 26% Zr."]}, "run_times": {"this_calculation": ["Our DFT code, RPBE DFPT Γ-point phonons, permittivity and Born charges with their ground state (3 atoms, 7×7×7 k-mesh, 8×8×8 k-mesh for the field's response in a reduced basis): 13 s on 4 vCPUs (Intel Xeon)."]}}